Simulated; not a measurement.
{"formula": "FePd", "space_group": "Pmma", "property": "Bader charges", "method": {"name": "r²SCAN, with Bader's analysis of the density", "program": "our DFT code", "known_error": "In our tests on over 100 crystals, our DFT code's and VASP's mean charges of an element differed by 0.01 e in the median, and by about 0.3 e at most, in perchlorates, where our DFT code's match a calculation with all the electrons."}, "notes": ["A Bader charge is not an oxidation state: in a salt it's usually smaller, and in an alloy it also counts how the atoms share the space.", "Our own script averages the atoms' charges, and gives any maximum of the density on a bond between two like atoms of a non-metal or metalloid to those atoms.", "Electrons between the atoms, as in an electride, count as an atom's unless the density has a maximum there.", "The remaining notes are on the crystal's structure and ground state.", "r²SCAN puts the magnetic metals Cr, Fe and Co too low in energy beside many of their compounds, so one that has been made can seem unstable, most of all where that element is among its competing phases.", "r²SCAN can give a metal moments that are too large, or that the real one lacks, and can choose the wrong order."], "caution": "The crystal's structure or ground state is in some doubt; see the notes after the results.", "values": {"mean_charges_e": {"Fe": 0.62, "Pd": -0.62}, "mean_basin_volumes_Å3": {"Fe": 11.0, "Pd": 16.5}}, "structure": {"cell": {"a": 4.454, "b": 2.684, "c": 4.614}, "sites": [["Fe", "2e", 0.25, 0, 0.1856], ["Pd", "2f", 0.25, 0.5, 0.6884]], "relaxed_in": "r²SCAN", "starting_structure": "a calculated one from the Alexandria database"}, "ground_state": {"method": "r²SCAN", "program": "our DFT code", "energy_above_hull_meV_per_atom": 44, "magnetic_order": "ferromagnetic"}, "notes_on_the_results": {"notes": ["The remaining notes are on the crystal's structure and ground state.", "Another structure of this formula, one from the Materials Project in space group P4/mmm, lies 37 meV per atom below the crystal."]}, "run_times": {"this_property": ["Our DFT code, r²SCAN single point with Bader charges (4 atoms, 3,872 k-points, spin-polarised): 42 s on 16 vCPUs (AMD EPYC)."]}}